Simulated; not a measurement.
{"formula": "NaCoPaO4", "space_group": "Imma", "property": "magnetic ground state among collinear orders", "method": {"name": "r²SCAN+U (U = 2.3 eV on Co)", "program": "dft", "known_error": "On oxides and halides with a U in our tests, it told rightly whether a magnet has a net moment or is an antiferromagnet in 158 of 184, missed measured ordered moments by 0.3 μB on average, and gave an order to 10 of 11 that really have none."}, "notes": ["The moments are spins alone, and a site's is that within a sphere whose radius is about 0.4 of its atom's shortest bond.", "A label such as O2 counts that element's sites, in the structure's order.", "The values with spin–orbit coupling rest on a further run, with no atom moved and the spins started along c. All the others leave it out.", "Few compounds of Pa have been made, so a missing competing phase is likelier than usual.", "In our tests on oxides, the gap in r²SCAN with a U missed measured ones by 0.5 eV on average, and was about as often too wide as too narrow.", "With spin–orbit coupling a gap in r²SCAN+U is usually too narrow, so it needn't be nearer the real one than the gap without."], "caution": "Some of these results are doubtful; see the notes after them.", "structure": {"cell": {"a": 6.317, "b": 7.135, "c": 8.78}, "sites": [["Na", "4e", 0, 0.25, 0.6424], ["Co", "4c", 0.25, 0.25, 0.25], ["Pa", "4a", 0, 0, 0], ["O", "8h", 0, 0.0465, 0.2373], ["O", "8i", 0.2108, 0.25, 0.999]], "relaxed_in": "r²SCAN+U (U = 2.3 eV on Co)", "starting_structure": "a calculated one from the Alexandria database"}, "values": {"magnetic_order": "antiferromagnetic", "kind_of_order_is_decided_in_this_method": true, "net_moment_μB_per_formula_unit": 0.0, "site_moments_μB": {"Co": [2.63, -2.63], "O2": [0.03, -0.03]}, "with_spin_orbit": {"sizes_of_spin_moments_μB": {"Co": 2.63}}, "without_it_on_the_same_k_points": {"sizes_of_spin_moments_μB": {"Co": 2.63}}, "list_of_orders": [{"order": "the ground state's order (spins opposed in all of the Co–Co pairs at 3.16 Å, none at 5.66 Å and none at 7.14 Å)", "energy_meV_per_magnetic_atom": -2.0}, {"order": "spins opposed in half of the Co–Co pairs at 3.16 Å, half at 5.66 Å and none at 7.14 Å", "energy_meV_per_magnetic_atom": -1.7}, {"order": "spins opposed in all of the Co–Co pairs at 3.16 Å, half at 5.66 Å and all at 7.14 Å", "energy_meV_per_magnetic_atom": -1.5}, {"order": "spins opposed in half of the Co–Co pairs at 3.16 Å, half at 5.66 Å and all at 7.14 Å", "energy_meV_per_magnetic_atom": -1.5}, {"order": "parallel spins", "energy_meV_per_magnetic_atom": 0}]}, "ground_state": {"method": "r²SCAN+U", "program": "dft", "energy_above_hull_meV_per_atom": 95}, "notes_on_the_results": {"notes": ["By their coarse meshes of k-points, the list's energies can be several meV off.", "Spins are opposed in all of the Co–Co pairs at 3.16 Å. The spins form alternating (100) layers, 3.2 Å apart.", "This is the lowest state found from nine collinear starts. The list's distances and energies, per Co, are from rougher runs with fewer k-points, on the structure relaxed from parallel spins. With the full k-points, and relaxed only where that promised a gain, this state lies 2.1 meV per Co below parallel spins. Relaxing this order promised next to no gain, so its structure is the one to which the parallel start relaxed. The list leaves out further states, from −1.0 up.", "The electrons with a U may settle in several states, and this is the lowest that a search found in this cell."]}}